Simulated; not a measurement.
{"material": "HfO2 with Y on 6.25% of the cation sites and Ta on 6.25% of the cation sites, as a (001) film at +2% biaxial strain", "wanted": "its permittivity, stiffness and piezoelectric constants", "series": ["Fluorite oxides with 2 Y on cation sites and 2 Ta on cation sites, in a cell of 32 formula units, as a (001) film at +2% strain: the host changes", "HfO2 with 2 Y on cation sites and 2 Ta on cation sites, in a cell of 32 formula units, as a (001) film: the strain changes", "HfO2 with 2 X on cation sites and 2 Ta on cation sites, in a cell of 32 formula units, as a (001) film at +2% strain: the element X changes"], "method": "Plane-wave PAW DFT in our DFT code, at 0 K, in a neutral periodic cell of 32 formula units, Hf28Y2Ta2O64, with a smooth cutoff centred at 570 eV (510 in HSE06). Structures were searched with the learned potential PET-MAD, and relaxed on the forces of r²SCAN+rVV10. The cations are in one fixed quasi-random arrangement. The search for the tetragonal phase leans against forms in which Hf and Zr lose their eighth bond, so such a form can lie lower. The film is a bulk cell with no surfaces, whose plane is held at this strain from the same composition's stress-free polar phase (positive is tensile). It can stretch and shear out of that plane. The other phases are clamped to that plane, each in the lowest of the orientations that fit it best. One that wasn't found may last in an orientation that fits less well. Values in r²SCAN, PBEsol and LDA are each relaxed again in that functional, on its own lattice. Gaps are between the last filled and the first empty level on four k-points that include Γ, after a search for lower electronic states, and HSE06's are on the r²SCAN+rVV10 structures. Optical permittivities and Born charges are by perturbation theory, on k-points that our DFT code refines. The ions' harmonic response, the stiffness and the Berry phases are by finite differences on the k-point (¼, ¼, ¼).", "definitions": "Permittivities are relative and at fixed strain, stiffnesses are at fixed field, and piezoelectric constants are the proper ones. All are those of one domain, with no part from moving walls, hopping defects or a change of phase. Axes 1, 2 and 3 are x, y and z, which lie along or near each cell's a, b and c. In the polar phase a is the long axis, and c points along the polarisation as counted from the fluorite structure. The tetragonal phase has a cell like the fluorite's, and its fourfold axis is that of its largest shift, which is usually a. d33f is along the normal of the film, with the plane across it clamped. A mean is a third of the trace. Stiffnesses are the slopes of the stress in the strained state, and C13 is that of σ3. The effective polar frequency is that at which one vibration with all the Born charges' strength would give the ions' part of the permittivity. The shifts are means along axis 3, for a field or a strain along it, and linearity is tested only there. Coordinations are Hoppe's effective ones.", "known_errors": ["Mean errors of r²SCAN+rVV10 against measurements at room temperature, with marks that were set beforehand: monoclinic and polar fluorites' static permittivity, 17% on 4 values (mark 25%); bulk yttria-stabilised zirconia's static permittivity, 21% on 4 values (mark 20%) and 44% on 1 change with doping, which misses; doped tetragonal and cubic films' static permittivity, 41% on 6 values (mark 25%), which misses; yttria-stabilised zirconia's optical permittivity, 9% on 1 value (mark 10%).", "For HfO2 and its alloys alone, the sizes were off by these amounts: static permittivity −31 to +145% (8 values).", "For ZrO2 and its alloys alone, the sizes were off by these amounts: static permittivity −11 to +27% (6 values); optical permittivity +9% (1 value).", "Laboratories differ by up to about half on these permittivities. Stiffnesses, piezoelectric constants, strained films and uncompensated vacancies weren't checked against measurements.", "Against denser k-meshes, in one or two doped cells, the semilocal permittivities, stiffnesses and e33 moved by 0.2% at most, and the shears' e by under 2%, but the one k-point splits tetragonal HfO2's two equal principal values by up to 6%.", "In 16 polar cells VASP, along our DFT code's patterns of shifts, differed on average by 2.9% in the ions' part of ε33, 3.7% in e33 and 0.6% in C33.", "In 3 doped hafnias, the standard deviation between two or three quasi-random arrangements was 0 to 2% in the monoclinic phase's mean static permittivity, 1 to 5% in the polar one's, 18 to 39% in the tetragonal one's and 7 to 43% in e33.", "In 5 doped zirconias, the standard deviation between two or three quasi-random arrangements was 0 to 1% in the monoclinic phase's mean static permittivity, 1 to 10% in the polar one's, 2 to 7% in the tetragonal one's and 3 to 32% in e33."], "phases": {"polar orthorhombic (Pca2₁)": {"mean_static_permittivity": {"r²SCAN+rVV10": 24.2, "r²SCAN": 25.6, "PBEsol": 25.8, "LDA": 23.9}, "static_permittivity_normal_to_the_film": {"r²SCAN+rVV10": 24.3, "r²SCAN": 25.9, "PBEsol": 25.3, "LDA": 23.1}, "static_permittivity_11_22_33": {"r²SCAN+rVV10": [20.5, 27.9, 24.3], "r²SCAN": [20.8, 30.0, 25.9], "PBEsol": [22.0, 30.2, 25.3], "LDA": [21.0, 27.6, 23.1]}, "mean_optical_permittivity": {"r²SCAN+rVV10": 4.74, "r²SCAN": 4.71, "PBEsol": 5.15, "LDA": 5.18}, "e33_C_per_m2": {"r²SCAN+rVV10": -2.13, "r²SCAN": -2.22, "PBEsol": -2.05, "LDA": -2.08}, "e31_C_per_m2": {"r²SCAN+rVV10": -3.14, "r²SCAN": -3.95, "PBEsol": -3.04, "LDA": -2.34}, "e32_C_per_m2": {"r²SCAN+rVV10": -1.88, "r²SCAN": -2.12, "PBEsol": -1.82, "LDA": -1.63}, "e15_C_per_m2": {"r²SCAN+rVV10": -0.59, "r²SCAN": -0.75, "PBEsol": -0.59, "LDA": -0.44}, "e24_C_per_m2": {"r²SCAN+rVV10": 0.45, "r²SCAN": 0.35, "PBEsol": 0.48, "LDA": 0.56}, "d33f_pm_per_V": {"r²SCAN+rVV10": -5.97, "r²SCAN": -6.33, "PBEsol": -6.0, "LDA": -5.87}, "C11_C22_C33_GPa": {"r²SCAN+rVV10": [250, 376, 360], "r²SCAN": [179, 364, 357], "PBEsol": [245, 359, 344], "LDA": [316, 385, 356]}, "C23_C13_C12_GPa": {"r²SCAN+rVV10": [109, 67, 75], "r²SCAN": [103, 43, 45], "PBEsol": [107, 70, 76], "LDA": [118, 95, 107]}, "C44_C55_C66_GPa": {"r²SCAN+rVV10": [90, 74, 111], "r²SCAN": [87, 59, 101], "PBEsol": [84, 68, 105], "LDA": [90, 83, 118]}, "gap_eV": {"r²SCAN+rVV10": 4.23, "r²SCAN": 4.28, "PBEsol": 3.74, "LDA": 3.71, "HSE06": 5.38}, "lattice_constants_A": {"r²SCAN+rVV10": [5.343, 5.131, 5.0], "r²SCAN": [5.36, 5.143, 5.019], "PBEsol": [5.34, 5.13, 4.995], "LDA": [5.292, 5.089, 4.944]}, "what_explains_them_in_r²SCAN+rVV10": {"angles_deg": [89.7, 90.0, 90.0], "volume_per_cation_site_A3": 34.27, "density_g_per_cm3": 9.936, "by_element": {"Y": {"coordination": 6.7, "bond_A": 2.277, "bader_charge_e": 2.26, "mean_born_charge_e": 3.98, "shift_against_O_pm_per_MV_per_cm": 0.86, "shift_against_O_pm_per_percent_of_strain": -1.93}, "Hf": {"coordination": 6.6, "bond_A": 2.143, "bader_charge_e": 2.73, "mean_born_charge_e": 5.21, "shift_against_O_pm_per_MV_per_cm": 0.82, "shift_against_O_pm_per_percent_of_strain": -1.39}, "Ta": {"coordination": 6.3, "bond_A": 2.046, "bader_charge_e": 3.03, "mean_born_charge_e": 6.16, "shift_against_O_pm_per_MV_per_cm": 0.79, "shift_against_O_pm_per_percent_of_strain": -1.3}, "O": {"coordination": 3.3, "bond_A": 2.14, "bader_charge_e": -1.36, "mean_born_charge_e": -2.6}}, "mean_stress_in_the_plane_GPa": 8.4, "anions'_mean_polar_shift_A": 0.262, "effective_polar_frequency_per_cm": 281, "ions'_part_of_the_permittivity_33": {"linear": 19.6, "between fields of ±1 MV/cm": 19.6}, "with_the_ions_clamped": {"e33_C_per_m2": 0.58, "C33_GPa": 432}, "ions'_part_of_e33_C_per_m2": {"linear": -2.7, "between strains of ±0.5%": -2.71}}}, "tetragonal (P4₂/nmc)": {"not_found": "It relaxed to a structure nearer to the monoclinic phase. It ended 0.07 Å rms from the pure monoclinic phase, with 0 atoms over 0.7 Å from its sites, and 5% of the way to the polar phase."}, "monoclinic (P2₁/c)": {"orientation": "It has its long axis (when stress-free) in the film's plane and its twofold axis in the film's plane.", "mean_static_permittivity": {"r²SCAN+rVV10": 17.9, "r²SCAN": 18.4, "PBEsol": 18.8, "LDA": 17.9}, "static_permittivity_normal_to_the_film": {"r²SCAN+rVV10": 20.5, "r²SCAN": 21.0, "PBEsol": 21.6, "LDA": 20.6}, "static_permittivity's_principal_values": {"r²SCAN+rVV10": [14.8, 18.2, 20.6], "r²SCAN": [15.2, 18.7, 21.1], "PBEsol": [15.6, 19.0, 21.7], "LDA": [14.8, 18.1, 20.6]}, "mean_optical_permittivity": {"r²SCAN+rVV10": 4.58, "r²SCAN": 4.56, "PBEsol": 4.97, "LDA": 4.99}, "gap_eV": {"r²SCAN+rVV10": 4.08, "r²SCAN": 4.1, "PBEsol": 3.57, "LDA": 3.54, "HSE06": 5.19}, "lattice_constants_A": {"r²SCAN+rVV10": [5.343, 5.131, 5.125], "r²SCAN": [5.36, 5.143, 5.137], "PBEsol": [5.34, 5.13, 5.124], "LDA": [5.292, 5.089, 5.081]}, "what_explains_them_in_r²SCAN+rVV10": {"angles_deg": [90.3, 99.6, 90.0], "volume_per_cation_site_A3": 34.64, "density_g_per_cm3": 9.829, "by_element": {"Y": {"coordination": 6.7, "bond_A": 2.244, "bader_charge_e": 2.24, "mean_born_charge_e": 3.96, "shift_against_O_pm_per_MV_per_cm": 0.53}, "Hf": {"coordination": 6.7, "bond_A": 2.124, "bader_charge_e": 2.72, "mean_born_charge_e": 5.15, "shift_against_O_pm_per_MV_per_cm": 0.6}, "Ta": {"coordination": 6.5, "bond_A": 2.04, "bader_charge_e": 3.04, "mean_born_charge_e": 6.2, "shift_against_O_pm_per_MV_per_cm": 0.66}, "O": {"coordination": 3.4, "bond_A": 2.125, "bader_charge_e": -1.36, "mean_born_charge_e": -2.57}}, "mean_stress_in_the_plane_GPa": -0.1, "effective_polar_frequency_per_cm": 340, "ions'_part_of_the_permittivity_33": {"linear": 15.8, "between fields of ±1 MV/cm": 15.8}}}}, "changes": {"from": "HfO2 with Y on 6.25% of the cation sites and Ta on 6.25% of the cation sites, as a (001) film at 0% biaxial strain", "the polar phase's static permittivity normal to the film": {"r²SCAN+rVV10": 2.3, "r²SCAN": 3.1, "PBEsol": 2.4, "LDA": 1.6, "methods_agree_on_the_sign": "yes"}, "the polar phase's e33, in C/m²": {"r²SCAN+rVV10": -0.7, "r²SCAN": -0.91, "PBEsol": -0.69, "LDA": -0.58, "methods_agree_on_the_sign": "yes"}, "the polar phase's d33 with its plane clamped, in pm/V": {"r²SCAN+rVV10": -2.33, "r²SCAN": -3.01, "PBEsol": -2.4, "LDA": -2.03, "methods_agree_on_the_sign": "yes"}}, "r²SCAN+rVV10_structure_of_the_polar_phase": {"cell_A": [[10.687, 0.0, 0.0], [0.0, 10.261, 0.0], [0.004, 0.045, 9.999]], "fractional_positions": {"Y": "0.9875 0.9936 0.9994; 0.4869 0.4973 0.5008", "Hf": "0.9832 0.9920 0.4989; 0.0154 0.7567 0.7488; 0.0135 0.7574 0.2500; 0.9854 0.4919 0.9998; 0.9855 0.4917 0.5002; 0.0176 0.2557 0.7459; 0.0187 0.2583 0.2508; 0.7661 0.9929 0.7513; 0.7652 0.9916 0.2500; 0.7365 0.7596 0.0039; 0.7325 0.7613 0.5031; 0.7672 0.4928 0.2485; 0.7314 0.2568 0.0013; 0.7349 0.2555 0.4982; 0.4836 0.9913 0.0003; 0.4851 0.9931 0.5032; 0.5139 0.7591 0.7504; 0.5161 0.7589 0.2492; 0.4847 0.4937 0.9995; 0.5132 0.2567 0.7507; 0.2648 0.9891 0.7504; 0.2631 0.9913 0.2481; 0.2331 0.7546 0.9979; 0.2318 0.7579 0.4980; 0.2650 0.4902 0.7500; 0.2668 0.4940 0.2503; 0.2324 0.2568 0.0007; 0.2367 0.2576 0.5008", "Ta": "0.7668 0.4923 0.7507; 0.5152 0.2581 0.2518", "O": "0.8601 0.8506 0.8705; 0.8855 0.8583 0.6248; 0.8623 0.8598 0.3771; 0.8770 0.8487 0.1298; 0.9297 0.5854 0.8159; 0.8132 0.5892 0.5806; 0.9301 0.5923 0.3244; 0.8170 0.5894 0.0713; 0.8529 0.3646 0.8738; 0.8888 0.3604 0.6277; 0.8617 0.3598 0.3769; 0.8892 0.3588 0.1250; 0.9251 0.0977 0.8108; 0.8152 0.0911 0.5677; 0.9311 0.0934 0.3210; 0.8091 0.0956 0.0767; 0.6136 0.8852 0.8769; 0.6358 0.9020 0.6260; 0.6125 0.8920 0.3764; 0.6349 0.8948 0.1253; 0.6865 0.6443 0.8213; 0.5710 0.6743 0.5772; 0.6799 0.6532 0.3279; 0.5694 0.6587 0.0716; 0.6117 0.3938 0.8733; 0.6495 0.3905 0.6312; 0.6118 0.3792 0.3686; 0.6360 0.3900 0.1263; 0.6763 0.1540 0.8289; 0.5659 0.1624 0.5720; 0.6772 0.1576 0.3191; 0.5603 0.1625 0.0798; 0.3639 0.8575 0.8774; 0.3872 0.8599 0.6280; 0.3618 0.8650 0.3771; 0.3891 0.8583 0.1261; 0.4333 0.5922 0.8207; 0.3097 0.5974 0.5779; 0.4260 0.5983 0.3113; 0.3167 0.5879 0.0674; 0.3627 0.3596 0.8797; 0.3803 0.3502 0.6300; 0.3641 0.3506 0.3692; 0.3945 0.3549 0.1290; 0.4312 0.0911 0.8223; 0.3176 0.0896 0.5700; 0.4371 0.1012 0.3190; 0.3165 0.0893 0.0706; 0.1202 0.8838 0.8691; 0.1356 0.8917 0.6228; 0.1094 0.8924 0.3737; 0.1425 0.8837 0.1289; 0.1772 0.6507 0.8244; 0.0622 0.6602 0.5697; 0.1797 0.6573 0.3225; 0.0637 0.6583 0.0707; 0.1092 0.3869 0.8757; 0.1365 0.3930 0.6248; 0.1142 0.3926 0.3764; 0.1404 0.3979 0.1248; 0.1804 0.1540 0.8243; 0.0681 0.1589 0.5700; 0.1838 0.1562 0.3233; 0.0723 0.1692 0.0784"}}, "run_times": ["one phase's search with PET-MAD, and its r²SCAN+rVV10 relaxations in our DFT code, 6 runs (96 atoms): 222 to 580 s each on 4 vCPUs (AMD EPYC).", "one phase's r²SCAN+rVV10 relaxations in our DFT code as a clamped film, with starts and steps from PET-MAD, 3 runs (96 atoms): 202 to 326 s each on 4 vCPUs (AMD EPYC).", "r²SCAN+rVV10 relaxations and responses to fields and strains, for 2 phases, in our DFT code (96 atoms): 4,557 s on 16 vCPUs (Intel Xeon).", "the phases relaxed again in r²SCAN, in our DFT code, with steps from PET-MAD (96 atoms): 147 s on 8 vCPUs (Intel Xeon).", "r²SCAN relaxations and responses to fields and strains, for 2 phases, in our DFT code (96 atoms): 2,849 s on 16 vCPUs (Intel Xeon).", "the phases relaxed again in PBEsol, in our DFT code, with steps from PET-MAD (96 atoms): 99 s on 8 vCPUs (AMD EPYC).", "PBEsol relaxations and responses to fields and strains, for 2 phases, in our DFT code (96 atoms): 2,587 s on 16 vCPUs (Intel Xeon).", "the phases relaxed again in LDA, in our DFT code, with steps from PET-MAD (96 atoms): 157 s on 8 vCPUs (Intel Xeon).", "LDA relaxations and responses to fields and strains, for 2 phases, in our DFT code (96 atoms): 1,050 s on 16 vCPUs (AMD EPYC).", "HSE06 single points in our DFT code, with a search for lower electronic states (96 atoms): 1,646 s on 16 vCPUs (Intel Xeon)."]}